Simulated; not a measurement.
{"formula": "Hf3O3N2", "space_group": "Cm", "property": "point defect", "of": {"defect": "interstitial Hf"}, "method": {"name": "r²SCAN supercell at one k-point, searched from several starting structures in PBEsol, corrected for its size, and set against HSE06's band edges", "program": "VASP 6.6.1, with our DFT code for the band edges and the permittivity, and pydefect 0.10.1 for the correction"}, "notes": ["Charges from +4 to −2 were calculated, in a supercell of 80 atoms whose images lie 10.6 Å apart. There, at one mean-value k-point, away from Γ, VASP relaxed 18 defect structures with PBEsol, and then, with r²SCAN, the best at each charge that the defect held. A relaxation stops, often at its first step in the second functional, once it is predicted to gain under 4 meV more in the first or 8 meV in the second, and that gain is counted. One that runs out of steps may have up to 50 meV left. The size correction (after Kumagai and Oba) uses a static permittivity of 13 to 22 by axis.", "Where Hf has a partly filled d or f shell, its levels are less sure, since r²SCAN misplaces such a shell.", "The remaining notes are on the crystal's structure and ground state.", "The gap in r²SCAN is typically 20 to 30% too narrow, by our tests."], "caution": "Some of these results are doubtful; see the notes after them.", "structure": {"cell": {"a": 10.568, "b": 3.988, "c": 10.609, "beta": 90.64}, "sites": [["Hf", "2a", 0, 0, 0], ["Hf", "2a", 0.0063, 0, 0.3844], ["Hf", "2a", 0.055, 0, 0.6908], ["Hf", "2a", 0.6798, 0, 0.1912], ["Hf", "2a", 0.7188, 0, 0.4992], ["Hf", "2a", 0.7263, 0, 0.8844], ["O", "2a", 0.1095, 0, 0.1823], ["O", "2a", 0.5532, 0, 0.0202], ["O", "2a", 0.6149, 0, 0.6883], ["O", "2a", 0.8179, 0, 0.3276], ["O", "2a", 0.9054, 0, 0.8198], ["O", "2a", 0.9073, 0, 0.5551], ["N", "2a", 0.1588, 0, 0.8652], ["N", "2a", 0.1623, 0, 0.5205], ["N", "2a", 0.5637, 0, 0.3606], ["N", "2a", 0.8168, 0, 0.0552]], "relaxed_in": "r²SCAN", "starting_structure": "a calculated one from the Alexandria database"}, "values": {"host_band_gap_eV": 4.55, "stable_charges": [4, 3, 2, 1, 0, -1, -2], "transition_levels": [{"charges": "+4/+3", "above_valence_band_eV": 2.69, "below_conduction_band_eV": 1.86}, {"charges": "+3/+2", "above_valence_band_eV": 2.88, "below_conduction_band_eV": 1.67}, {"charges": "+2/+1", "above_valence_band_eV": 3.1, "below_conduction_band_eV": 1.45}, {"charges": "+1/0", "above_valence_band_eV": 3.29, "below_conduction_band_eV": 1.25}, {"charges": "0/-1", "above_valence_band_eV": 3.89, "below_conduction_band_eV": 0.65}, {"charges": "-1/-2", "above_valence_band_eV": 3.99, "below_conduction_band_eV": 0.56}], "formation_energy_with_fermi_level_at_valence_band_top_eV": {"+4": -7.89, "+3": -5.21, "+2": -2.33, "+1": 0.77, "0": 4.07, "-1": 7.96, "-2": 11.95}, "formation_energy_with_fermi_level_in_mid_gap_eV": 1.2, "growth_for_these_energies": {"favours_the_defect": "most", "chemical_potentials_from_elements_at_0_K_eV": {"Hf": -2.05}, "in_equilibrium_with": ["the phases into which the crystal would decompose, in its place", "solid HfO₂ from the Materials Project", "solid Hf₂ON₂ from the Materials Project", "solid HfN from OQMD"]}, "opposite_growth": {"chemical_potentials_from_elements_at_0_K_eV": {"Hf": -3.06}, "in_equilibrium_with": ["the phases into which the crystal would decompose, in its place", "N₂ gas at 1000 K and 1 bar", "solid HfO₂ from the Materials Project", "solid Hf₂ON₂ from the Materials Project"], "adds_to_formation_energy_eV": 1.01}, "unpaired_electrons": {"+4": 0, "+3": 1, "+2": 0, "+1": 1, "0": 0, "-1": 1, "-2": 0}, "capture_of_a_carrier": {"charge_before": 3, "captures": "hole", "zero_phonon_line_eV": 2.68, "relaxation_energy_eV": 0.69, "mean_phonon_energy_meV": 64, "huang_rhys_factor": 10.8, "classical_barrier_to_nonradiative_capture_eV": 1.44, "emission_peak_if_radiative_eV": 1.99, "emission_width_at_300_K_eV": 0.54}}, "ground_state": {"method": "r²SCAN", "program": "our DFT code", "energy_above_hull_meV_per_atom": 58, "magnetic_order": "none"}, "notes_on_the_results": {"notes": ["Aligned by the mean electrostatic potential, HSE06's valence-band top lies 0.50 eV below r²SCAN's, and its conduction-band bottom 0.33 eV above r²SCAN's, whose gap is 3.72 eV with the supercell's settings. These values leave out spin–orbit coupling, which narrows the ground state's gap by 0.02 eV. Unless it is said below, a deep level stays put while those edges move, so its depth changes by that edge's shift.", "At a charge of +4, it has 3 N at 2.16 to 2.19 Å and 3 O at 2.17 to 2.28 Å. At a charge of +3, with one unpaired electron and 47% of the atoms' spin on one Hf, it has 3 N at 2.20 to 2.36 Å and 4 O at 2.24 to 2.67 Å. At a charge of +2, it has 3 N at 2.22 to 2.47 Å and 4 O at 2.31 to 2.53 Å. At a charge of +1, with one unpaired electron and 42% of the atoms' spin on one Hf, it has 3 N at 2.23 to 2.49 Å and 3 O at 2.31 to 2.48 Å. At a charge of 0, it has 3 N at 2.25 to 2.51 Å and 3 O at 2.33 to 2.55 Å.", "These energies put the crystal 39 meV per atom above its competing phases of other formulas, so it is taken as level with them, which narrows the chemical potentials' range or fixes them. From its element at 0 K, whatever else that would form, it costs 2.05 eV less.", "At a charge of +3 the defect can capture a hole from the valence-band top, which frees 2.68 eV. The atoms then move, by 2.1 amu^½ Å in mass-weighted distance, and give 0.69 eV to phonons, so the emission peaks at 1.99 eV. Of that relaxation, 0.33 eV is the correction for the cell's size, mostly for the ions' polarisation beyond it. The motion and its forces are only those within the cell. By the forces that set off that motion, the phonons' mean energy is 64 meV, and so the Huang–Rhys factor is 11. That makes the band 0.49 eV wide at half its height in the cold, and 0.54 eV at 300 K. The two states' parabolas cross 1.4 eV up, which is the classical barrier to capture without light. Any error in HSE06's gap passes into these energies. Stiff modes rule the phonons' mean energy, so the Huang–Rhys factor is a lower bound. This isn't the light of a transition within Hf's own d or f shells, which wasn't calculated. The hole is taken from its band's edge, though by this method it first traps itself in this crystal, by perhaps 0.15 eV, which would lower the zero-phonon line by as much. In our tests in GaN, this method's emission peaks were 0.15 to 0.9 eV too low.", "N₂ and O₂ are taken as no richer than at 1000 K and 1 bar, and all else is at 0 K. With the Fermi level less than 1.97 eV above the valence-band top its energy is below zero, so it would form until it had pushed the Fermi level back.", "The size correction reaches 2.1 eV, so the energy at a charge of +4 is less sure. The charges +3, +2, +1 and −1 are stable by 0.11 eV at most, which is within this method's error, so they may not all be stable. Its structure at a charge of −1 and −2 isn't described here, and may differ by bonds that are broken or made. Each charge's spin was chosen at a k-point that splits degenerate levels, and in PBEsol unless another came close there, so a higher one may be the true one. Only its likeliest places were calculated, so a lower one may have been missed. Only the nearest neighbours are listed, so longer bonds may be left out. HSE06 often makes so wide a gap too narrow, by a few tenths of an eV or, in the widest, by over 2 eV, so levels may lie further from one edge or both than is given, and one just inside the true gap may be missed. The edges' error also passes into the formation energies of charged states, and of those with a shallow or localised carrier.", "The remaining notes are on the crystal's structure and ground state.", "The crystal lies 58 meV per atom above another structure of this formula, one from our own calculations in space group Cmc2_1."], "on_the_method": {"known_error": "This sort of defect wasn't checked systematically, but donors' levels deeper than 0.1 eV were 0.4 eV from measured ones on average, and anion vacancies' 0.6 eV; formation energies were 0.5 eV off for Schottky and Frenkel pairs, nearly all in halides, and a like calculation of neutral oxygen vacancies was 0.8 eV off."}}, "run_times": {"this_property": ["Our DFT code, r²SCAN single point (16 atoms, 48 k-points): 26 s on 4 vCPUs (Intel Xeon).", "Our DFT code, HSE06 single point with band energies (16 atoms, 24 k-points, bands at 5 k-points): 3.0 min on 16 vCPUs (Intel Xeon).", "Our DFT code, r²SCAN single point with band energies (16 atoms, 96 k-points, bands at 4 k-points): 47 s on 4 vCPUs (Intel Xeon).", "Our DFT code, r²SCAN DFPT Γ-point phonons, permittivity and Born charges with their ground state (16 atoms, 48 k-points, further k-points of its own for the field's response): 94 s on 16 vCPUs (Intel Xeon).", "pydefect, finite-size charge corrections, 23 runs: 2 to 4 s each on 4 vCPUs, summing to 54 s.", "Its runs, timed or not, include those on the perfect crystal, and any on an element, but not those behind its hull of competing phases."]}}